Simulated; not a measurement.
{"formula": "CuRhTe4", "space_group": "P2/m", "property": "relaxed structure and formation energy", "method": {"name": "r²SCAN+rVV10", "program": "dft", "known_error": "On compounds with a large volume per atom in our tests, it missed measured formation enthalpies by 0.06 eV per atom and volumes by 1.7% on average. Its competing phases and elements may have used one too. Put on one zero, their energies agreed within 0.13 meV per atom in nine of ten, but about one magnetic run in fifty ended in another state."}, "notes": ["A learned potential took the relaxation's first steps, and DFT finished it. No distortion of lower symmetry was looked for, except any that an order of spins or orbitals brings, so the crystal may be unstable against one.", "The values with spin–orbit coupling rest on a further run, with no atom moved. All the others leave it out.", "The hull is built from a list of measured and predicted phases of these elements, in the same method. Most of those were relaxed by a learned potential and then loosely by DFT, which in a few left the potential's cell as it was.", "In our tests the cohesive energies of 22 transition metals missed by 0.4 eV per atom on average, and a compound carries its elements' errors in proportion.", "The states at the Fermi level are averaged over about 0.1 eV.", "A label such as Te1 counts that element's sites, in the structure's order.", "The formation energy is relative to fcc Cu, fcc Rh and trigonal Te.", "Our list of phases has no other structure of this formula, so none was compared."], "structure": {"cell": {"a": 5.322, "b": 3.961, "c": 7.075, "beta": 89.01}, "sites": [["Cu", "1a", 0, 0, 0], ["Rh", "1f", 0, 0.5, 0.5], ["Te", "2m", 0.284, 0, 0.6274], ["Te", "2n", 0.2204, 0.5, 0.1622]], "relaxed_in": "r²SCAN+rVV10", "before_relaxation": {"source": "a calculated one from the Alexandria database", "space_group": "P2/m", "cell": {"a": 5.324, "b": 4.024, "c": 7.176, "beta": 90.09}, "sites": [["Cu", "1a", 0, 0, 0], ["Rh", "1f", 0, 0.5, 0.5], ["Te", "2m", 0.2847, 0, 0.6277], ["Te", "2n", 0.2189, 0.5, 0.1662]]}}, "values": {"formation_energy_eV_per_atom": -0.266, "energy_above_hull_meV_per_atom": 9, "cohesive_energy_eV_per_atom": 3.59, "band_gap_eV": 0.0, "states_at_fermi_level_per_eV_per_atom": 0.33, "unenhanced_sommerfeld_coefficient_mJ_per_K2_per_mol_of_atoms": 0.78, "density_g_per_cm3": 7.54, "volume_Å3_per_atom": 24.85, "magnetic_order": "none", "formation_energy_with_spin_orbit_eV_per_atom": -0.262, "band_gap_with_spin_orbit_eV": 0.0, "states_at_fermi_level_with_spin_orbit_per_eV_per_atom": 0.35, "dimensions_of_bonding": 3, "is_polar": false, "nearest_neighbours_Å": {"Cu–Te": 2.58, "Rh–Te": 2.64}, "neighbours": {"Cu": "6 Te (4 at 2.58 and 2 at 3.02 Å) [CuTe₆ octahedron, uneven bonds, angles 80 to 100°]", "Rh": "6 Te (2 at 2.64 and 4 at 2.66 Å) [RhTe₆ octahedron, angles 84 to 96°]", "Te1": "2 Rh at 2.66 Å, 1 Te at 2.90 Å and 1 Cu at 3.02 Å", "Te2": "2 Cu at 2.58 Å and 1 Rh at 2.64 Å"}, "shortest_distances_of_other_pairs_Å": {"Cu–Cu": 3.96, "Rh–Rh": 3.96}, "lowest_mixture_of_other_formulas": [{"formula": "Rh3Te8", "space_group": "R-3", "share_of_atoms": 0.611, "formation_energy_eV_per_atom": -0.411, "structure_is_from": "the Materials Project"}, {"formula": "CuTe", "space_group": "Pmmn", "share_of_atoms": 0.333, "formation_energy_eV_per_atom": -0.069, "structure_is_from": "the Materials Project"}, {"formula": "Te", "share_of_atoms": 0.056}], "energy_above_that_mixture_meV_per_atom": 9}, "notes_on_the_results": {"notes": ["Through its 6 Te, Cu shares edges with 2 Cu and 4 Rh. Through its 6 Te, Rh shares edges with 4 Cu and 2 Rh.", "The relaxed crystal is itself among the listed phases, one from Alexandria.", "No lower state came from starting with parallel or opposed spins."]}, "run_times": {"relaxation_and_ground_state": ["The learned potential PET-MAD, first guess at the structure, which DFT may not use (6 atoms): 13 s on 4 vCPUs (Intel Xeon).", "r²SCAN+rVV10 single point, 5 runs (6 atoms): from 10 s (240 k-points, light settings) to 13 s (224 k-points, light settings) on 4 vCPUs (AMD EPYC), summing to 58 s.", "r²SCAN+rVV10 single point, 9 runs: from 9 s (6 atoms, 224 k-points, spin-polarised, light settings) to 14 s (12 atoms, 120 k-points, spin-polarised, light settings) on 16 vCPUs (AMD EPYC), summing to 1.7 min.", "r²SCAN+rVV10 relaxation (6 atoms, 252 k-points, 7 steps): 11 s on 16 vCPUs (AMD EPYC).", "r²SCAN+rVV10 single point with band energies (6 atoms, 280 k-points, bands at 420 k-points): 12 s on 16 vCPUs (AMD EPYC).", "r²SCAN+rVV10 single point with density of states (6 atoms, 128 k-points, 1,024-point k-mesh for the density of states): 11 s on 16 vCPUs (AMD EPYC).", "r²SCAN+rVV10+SOC single point with density of states (6 atoms, 128 k-points, 1,024-point k-mesh for the density of states): 25 s on 16 vCPUs (AMD EPYC).", "Together these used 48 vCPU-minutes."]}}